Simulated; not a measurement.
{"formula": "K4TcO4", "space_group": "C2/m", "property": "magnetic ground state among collinear orders", "method": {"name": "r²SCAN", "program": "dft", "known_error": "On insulators without a U in our tests, it told rightly whether a magnet has a net moment or is an antiferromagnet in 124 of 135, missed measured ordered moments by 0.4 μB on average, and gave an order to 9 of 22 that really have none. Its competing phases and elements may have used any of our builds. Put on one zero, their energies agreed within 0.13 meV per atom in nine of ten, but about one magnetic run in fifty ended in another state."}, "notes": ["The moments are spins alone, and a site's is that within a sphere whose radius is about 0.4 of its atom's shortest bond. That holds only a third to three quarters of a 4d or 5d ion's spin."], "caution": "Some of these results are doubtful; see the notes after them.", "values": {"magnetic_order": "antiferromagnetic", "kind_of_order_is_decided_in_this_method": false, "net_moment_μB_per_formula_unit": 0.0, "site_moments_μB": {"Tc": [0.48, -0.48], "O": [0.05, -0.05]}, "list_of_orders": [{"order": "the ground state's order (spins opposed in none of the Tc–Tc pairs at 5.61 Å and all at 6.17 Å)", "energy_meV_per_magnetic_atom": -0.6}, {"order": "spins opposed in half of the Tc–Tc pairs at 5.61 Å and all at 6.17 Å", "energy_meV_per_magnetic_atom": -0.5}, {"order": "spins opposed in all of the Tc–Tc pairs at 5.61 Å and all at 6.17 Å", "energy_meV_per_magnetic_atom": -0.4}, {"order": "spins opposed in all of the Tc–Tc pairs at 5.61 Å and none at 6.17 Å", "energy_meV_per_magnetic_atom": -0.2}, {"order": "parallel spins", "energy_meV_per_magnetic_atom": 0}]}, "structure": {"cell": {"a": 9.255, "b": 6.328, "c": 6.171, "beta": 106.8}, "sites": [["K", "4i", 0.1938, 0, 0.5796], ["K", "4i", 0.3781, 0, 0.1348], ["Tc", "2a", 0, 0, 0], ["O", "8j", 0.1064, 0.2133, 0.1955]], "relaxed_in": "r²SCAN", "starting_structure": "a calculated one from the Open Quantum Materials Database"}, "ground_state": {"method": "r²SCAN", "program": "dft", "energy_above_hull_meV_per_atom": 31}, "notes_on_the_results": {"notes": ["By their coarse meshes of k-points, the list's energies can be several meV off.", "The lowest orders that were compared lie within 1 meV per magnetic atom of each other, so in this method the crystal would order only below about 10 K, if at all, unless other pairs of spins couple more strongly.", "The magnetic order is undecided, since the lowest states are too close to rank with confidence. One of them has a net moment of 1.0 μB per formula unit, and the values are for another. Spins are parallel out to 5.61 Å, and opposed in all of the Tc–Tc pairs at 6.17 Å and in none at 6.33 Å. The spins form alternating (001) layers, 5.9 Å apart.", "This is the lowest state found from seven collinear starts. The list's distances and energies, per Tc, are from rougher runs with fewer k-points, on the structure relaxed from parallel spins. With the full k-points, and relaxed only where that promised a gain, this state lies 0.6 meV per Tc below parallel spins. Relaxing this order promised next to no gain, so its structure is the one to which the parallel start relaxed. The gap depends on the order: in r²SCAN and on the same k-points, another state, with a net moment of 1.0 μB per formula unit, has a gap that is 0.13 eV narrower. The list leaves out further states, from −0.1 up.", "Without a U, the gap in r²SCAN of a compound with moments on an open d shell can be several times too narrow."]}}